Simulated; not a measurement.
{"formula": "C11H15ClN2O2", "space_group": "P2_1/m", "property": "electric field gradients and quadrupole couplings", "method": {"name": "r²SCAN+rVV10", "program": "dft", "known_error": "In our tests on 74 crystals, 83 quadrupole couplings of various elements lay typically 10% from the measured ones, and within 25% four times in five, though small ones can be far off."}, "notes": ["The gradients are for atoms at rest. Vzz is the tensor's principal value of largest size. A coupling is the size of eQVzz/h, for the isotope's tabulated quadrupole moment Q (Stone, IAEA, INDC(NDS)-0833, 2021). A site's number counts its element's sites in the structure's order.", "Our tests had no ²H, and no ¹⁴N in a molecule. Where water or a CH₃, NH₃ or NH₄ group turns, a measured coupling is an average, and can be far smaller."], "caution": "Some of these results are doubtful; see the notes after them.", "structure": {"cell": {"a": 9.146, "b": 6.487, "c": 9.386, "beta": 102.15}, "sites": [["C", "2e", 0.0553, 0.25, 0.4802], ["C", "2e", 0.0744, 0.25, 0.6359], ["C", "2e", 0.2521, 0.25, 0.885], ["C", "2e", 0.423, 0.25, 0.9203], ["C", "2e", 0.6633, 0.25, 0.6645], ["C", "2e", 0.7877, 0.25, 0.4482], ["C", "2e", 0.7992, 0.25, 0.6005], ["C", "2e", 0.9127, 0.25, 0.3898], ["C", "2e", 0.9404, 0.25, 0.6889], ["C", "4f", 0.1984, 0.0538, 0.9494], ["H", "2e", 0.2952, 0.25, 0.6701], ["H", "2e", 0.4642, 0.25, 0.0381], ["H", "2e", 0.6943, 0.25, 0.7831], ["H", "2e", 0.9049, 0.25, 0.2735], ["H", "2e", 0.9473, 0.25, 0.805], ["H", "4f", 0.0783, 0.0287, 0.9153], ["H", "4f", 0.226, 0.0639, 0.0682], ["H", "4f", 0.2555, 0.5795, 0.9155], ["H", "4f", 0.4059, 0.6146, 0.3719], ["H", "4f", 0.466, 0.1131, 0.8753], ["O", "2e", 0.1529, 0.25, 0.2737], ["O", "2e", 0.308, 0.25, 0.4826], ["N", "2e", 0.1776, 0.25, 0.4084], ["N", "2e", 0.2105, 0.25, 0.7245], ["Cl", "2e", 0.6117, 0.25, 0.3339]], "relaxed_in": "r²SCAN+rVV10", "starting_structure": "a measured one from the Crystallography Open Database"}, "values": {"sites": {"C1": {"Vzz_1e21_V_per_m2": 2.77, "asymmetry": 0.22}, "C2": {"Vzz_1e21_V_per_m2": 2.52, "asymmetry": 0.85}, "C3": {"Vzz_1e21_V_per_m2": 2.96, "asymmetry": 0.09}, "C4": {"Vzz_1e21_V_per_m2": 0.7, "asymmetry": 0.12}, "C5": {"Vzz_1e21_V_per_m2": 1.02, "asymmetry": 0.2}, "C6": {"Vzz_1e21_V_per_m2": 3.39, "asymmetry": 0.72}, "C7": {"Vzz_1e21_V_per_m2": 3.42, "asymmetry": 0.2}, "C8": {"Vzz_1e21_V_per_m2": 2.82, "asymmetry": 0.31}, "C9": {"Vzz_1e21_V_per_m2": 1.33, "asymmetry": 0.54}, "C10": {"Vzz_1e21_V_per_m2": 0.79, "asymmetry": 0.26}, "H1": {"Vzz_1e21_V_per_m2": 3.26, "asymmetry": 0.2, "isotope": "2H", "quadrupole_coupling_size_MHz": 0.225, "highest_NQR_line_MHz": 0.18}, "H2": {"Vzz_1e21_V_per_m2": 2.82, "asymmetry": 0.03, "isotope": "2H", "quadrupole_coupling_size_MHz": 0.195, "highest_NQR_line_MHz": 0.147}, "H3": {"Vzz_1e21_V_per_m2": 2.84, "asymmetry": 0.05, "isotope": "2H", "quadrupole_coupling_size_MHz": 0.196, "highest_NQR_line_MHz": 0.149}, "H4": {"Vzz_1e21_V_per_m2": 2.9, "asymmetry": 0.04, "isotope": "2H", "quadrupole_coupling_size_MHz": 0.201, "highest_NQR_line_MHz": 0.153}, "H5": {"Vzz_1e21_V_per_m2": 2.95, "asymmetry": 0.1, "isotope": "2H", "quadrupole_coupling_size_MHz": 0.204, "highest_NQR_line_MHz": 0.158}, "H6": {"Vzz_1e21_V_per_m2": 2.81, "asymmetry": 0.04, "isotope": "2H", "quadrupole_coupling_size_MHz": 0.194, "highest_NQR_line_MHz": 0.148}, "H7": {"Vzz_1e21_V_per_m2": 2.74, "asymmetry": 0.04, "isotope": "2H", "quadrupole_coupling_size_MHz": 0.189, "highest_NQR_line_MHz": 0.144}, "H8": {"Vzz_1e21_V_per_m2": 2.81, "asymmetry": 0.03, "isotope": "2H", "quadrupole_coupling_size_MHz": 0.194, "highest_NQR_line_MHz": 0.147}, "H9": {"Vzz_1e21_V_per_m2": 2.72, "asymmetry": 0.04, "isotope": "2H", "quadrupole_coupling_size_MHz": 0.188, "highest_NQR_line_MHz": 0.143}, "H10": {"Vzz_1e21_V_per_m2": 2.77, "asymmetry": 0.02, "isotope": "2H", "quadrupole_coupling_size_MHz": 0.192, "highest_NQR_line_MHz": 0.145}, "O1": {"Vzz_1e21_V_per_m2": -20.9, "asymmetry": 0.88, "isotope": "17O", "quadrupole_coupling_size_MHz": 12.9, "highest_NQR_line_MHz": 3.49}, "O2": {"Vzz_1e21_V_per_m2": -21.1, "asymmetry": 0.88, "isotope": "17O", "quadrupole_coupling_size_MHz": 13.1, "highest_NQR_line_MHz": 3.52}, "N1": {"Vzz_1e21_V_per_m2": -1.78, "asymmetry": 0.95, "isotope": "14N", "quadrupole_coupling_size_MHz": 0.879, "highest_NQR_line_MHz": 0.867}, "N2": {"Vzz_1e21_V_per_m2": -7.28, "asymmetry": 0.52, "isotope": "14N", "quadrupole_coupling_size_MHz": 3.6, "highest_NQR_line_MHz": 3.17}, "Cl": {"Vzz_1e21_V_per_m2": 35.1, "asymmetry": 0.13, "Vzz_axis": "towards a neighbouring C", "isotope": "35Cl", "quadrupole_coupling_size_MHz": 69.4, "highest_NQR_line_MHz": 34.8}}}, "ground_state": {"method": "r²SCAN+rVV10", "program": "dft", "energy_above_hull_meV_per_atom": 282, "magnetic_order": "none"}, "notes_on_the_results": {"notes": ["By Löwdin's projections, Cl's p orbital along the axis of Vzz holds 1.28 electrons, and the two across it 1.93 each on average. These counts move charge from anions to cations, so they compare only between sites with like neighbours, and to about 0.03 electron. In our tests such counts followed large changes of a gradient, but not always those of about 10%.", "Where the asymmetry is near 1, Vzz's sign and axis say little.", "The remaining notes are on the crystal's structure and ground state.", "Its volume ends 8% smaller than in the measured structure from which it began. The calculation leaves out thermal and zero-point expansion.", "In our tests on crystals of molecules, so narrow a gap in r²SCAN+rVV10 was typically 25 to 40% narrower than HSE06's, which may itself be too narrow."]}, "run_times": {"this_property": ["r²SCAN+rVV10 single point with electric field gradients (62 atoms, 72 k-points): 20 s on 16 vCPUs (AMD EPYC).", "r²SCAN+rVV10 single point (62 atoms, 72 k-points): 29 s on 16 vCPUs (AMD EPYC).", "Together these used 13 vCPU-minutes."]}}